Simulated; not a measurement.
{"formula": "Sr6CaHf(BO3)6", "space_group": "R-3", "property": "point defect", "of": {"defect": "Cr on Hf's site"}, "method": {"name": "r²SCAN supercell at one k-point, searched from several starting structures in PBEsol, corrected for its size, and set against HSE06's band edges", "program": "VASP 6.6.1, with our DFT code for the band edges and the permittivity, and pydefect 0.10.1 for the correction", "known_error": "Twenty-nine levels of Ti to Cu, nearly all in tetrahedral semiconductors, were 0.2 eV from measured ones on average, but both in gaps of over 3.5 eV were 0.8 too high; formation energies were 0.5 eV off for Schottky and Frenkel pairs, nearly all in halides, and a like calculation of neutral oxygen vacancies was 0.8 eV off."}, "notes": ["Charges from +2 to −4 were calculated, in a supercell of 128 atoms whose images lie 12.3 Å apart. There, at one mean-value k-point, away from Γ, VASP relaxed 38 defect structures with PBEsol, and then, with r²SCAN, the best at each charge that the defect held. A relaxation stops, often at its first step in the second functional, once it is predicted to gain under 4 meV more in the first or 8 meV in the second, and that gain is counted. One that runs out of steps may have up to 50 meV left. The size correction (after Kumagai and Oba) uses a static permittivity of 11.5 to 11.7 by axis.", "The band edges are HSE06's, by our DFT code, 6.5 eV apart. Aligned by the mean electrostatic potential, HSE06's valence-band top lies 0.84 eV below r²SCAN's, and its conduction-band bottom 0.32 eV above r²SCAN's, whose gap is 5.30 eV with the supercell's settings. These values leave out spin–orbit coupling, which narrows the ground state's gap by 0.03 eV. Unless it is said below, a deep level stays put while those edges move, so its depth changes by that edge's shift.", "Only the nearest neighbours are listed, so longer bonds may be left out.", "The remaining notes are on the crystal's structure and ground state.", "The gap in r²SCAN is typically 20 to 30% too narrow, by our tests."], "caution": "Some of these results are doubtful; see the notes after them.", "values": {"stable_charges": null, "transition_levels": null}, "structure": {"cell": {"a": 12.291, "c": 9.325}, "sites": [["Sr", "18f", 0.0362, 0.4666, 0.3128], ["Ca", "3a", 0, 0, 0], ["Hf", "3b", 0, 0, 0.5], ["B", "18f", 0.0597, 0.1961, 0.2376], ["O", "18f", 0.0068, 0.2641, 0.1906], ["O", "18f", 0.0345, 0.8669, 0.1538], ["O", "18f", 0.0437, 0.1587, 0.3825]], "relaxed_in": "r²SCAN", "starting_structure": "a calculated one from the Materials Cloud three-dimensional crystals database, as copied in the data set Massive Atomic Diversity"}, "ground_state": {"method": "r²SCAN", "program": "our DFT code", "energy_above_hull_meV_per_atom": 0, "magnetic_order": "none"}, "notes_on_the_results": {"notes": ["The defect's levels aren't settled, since at a charge of +1 and 0 a run didn't finish or didn't settle.", "The study goes on without counting those runs of the defect, so none of the numbers below is settled. As the Fermi level rises through the gap, the defect's charge goes from +2 to +1, then 0, then −1, then −2, then −3. (+2/+1) lies 0.40 eV above the valence-band top and 6.06 eV below the conduction-band bottom. (+1/0) lies 0.96 eV above the valence-band top and 5.50 eV below the conduction-band bottom. (0/−1) lies 1.85 eV above the valence-band top and 4.61 eV below the conduction-band bottom. (−1/−2) lies 5.34 eV above the valence-band top and 1.12 eV below the conduction-band bottom. (−2/−3) lies 6.28 eV above the valence-band top and 0.18 eV below the conduction-band bottom.", "At a charge of +2, it has 6 O at 1.84 Å, where Hf had 6 O at 2.06 Å. At a charge of +1, with one unpaired electron and 76% of the atoms' spin on one Cr, it has 6 O at 1.87 to 1.90 Å, where Hf had 6 O at 2.06 Å. At a charge of 0, with two unpaired electrons and 90% of the atoms' spin on one Cr, it has 6 O at 1.91 to 1.97 Å, where Hf had 6 O at 2.06 Å. At a charge of −1, with three unpaired electrons and 98% of the atoms' spin on one Cr, it has 6 O at 2.01 Å, where Hf had 6 O at 2.06 Å. At a charge of −2, with four unpaired electrons and 97% of the atoms' spin on one Cr, it has 6 O at 2.06 to 2.39 Å, where Hf had 6 O at 2.06 Å.", "Formation energy, not settled: −0.69 eV with the Fermi level in mid-gap (−0.67 eV at the valence-band top and −5.22 eV at the conduction-band bottom), under the conditions of growth that favour the defect most, with chemical potentials, counted from the elements at 0 K, of −4.15 eV for Cr and −8.78 eV for Hf, in equilibrium with solid Sr₃(BO₃)₂ from the Materials Project, solid SrCaB₂O₅ (structure by analogy), solid SrB₂O₄ from the Materials Project, solid SrCrO₄ from the Materials Project and solid Sr₃Cr(BO₃)₃ (structure by analogy). Where the energy is below zero, the defect would form until it had moved the Fermi level.", "At a charge of 0 the defect can capture an electron from the conduction-band bottom, which frees 4.61 eV. Its luminescence isn't settled, since its levels aren't, so these numbers are only for information. The atoms then move, by 2.1 amu^½ Å in mass-weighted distance, and give 1.02 eV to phonons, so the emission peaks at 3.60 eV. Of that relaxation, 0.40 eV is the correction for the cell's size, mostly for the ions' polarisation beyond it. The motion and its forces are only those within the cell. By the forces that set off that motion, the phonons' mean energy is 98 meV, and so the Huang–Rhys factor is 10. That makes the band 0.74 eV wide at half its height in the cold, and 0.76 eV at 300 K. The two states' parabolas cross 3.2 eV up, which is the classical barrier to capture without light. Any error in HSE06's gap passes into these energies.", "At a charge of +1, 0, −3 and −4 at least one starting structure didn't settle, or rearranged the whole cell, and is left out. Where Cr has a partly filled d or f shell, its levels are less sure, since r²SCAN misplaces such a shell. That near the conduction-band bottom, and at so high a charge, (−2/−3) may not lie in the gap at all, given the error of the correction for the cell's size."]}, "run_times": {"this_property": ["Our DFT code, HSE06 single point with band energies (32 atoms, 3×3×3 k-mesh, bands at 1 k-point): 1.8 min on 16 vCPUs (AMD EPYC).", "Our DFT code, r²SCAN single point with band energies (32 atoms, 54 k-points, bands at 4 k-points): 8 s on 16 vCPUs (AMD EPYC).", "Our DFT code, r²SCAN DFPT Γ-point phonons, permittivity and Born charges with their ground state (32 atoms, 3×3×3 k-mesh, further k-points of its own for the field's response): 65 s on 16 vCPUs (AMD EPYC).", "pydefect, finite-size charge corrections, 34 runs: 2 to 3 s each on 4 vCPUs, summing to 83 s.", "Its runs, timed or not, include those on the perfect crystal, and any on an element, but not those behind its hull of competing phases."]}}